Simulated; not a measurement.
{"formula": "GaAlSb2", "space_group": "P-4m2", "property": "a dopant's or impurity's charge states, levels and formation energy", "of": {"defect": "Nb on Ga's site"}, "series": ["Guests on Ga's site in GaAlSb2 (P-4m2)", "Nb on Ga's site in different crystals"], "results": {"r²SCAN+rVV10": {"method": {"name": "r²SCAN+rVV10 supercell at one k-point, searched from several starting structures in PBEsol, corrected for its size, and set against HSE06's band edges, with the energies of the states that are stable or nearly so from a larger supercell of 96 atoms at four k-points", "program": "VASP 6.6.1 for the supercells and the alignment of the band edges, and our DFT code for the host's permittivities, gap in HSE06 and competing phases, with our own scripts for the search, the relaxations and the size correction", "known_error": "As it's run here, against 33 measured levels of 4d and 5d metals on a site (21 in Si or Ge), this method was 0.18 eV off on average, or 14% of the gap (35% at worst), and mostly too high, where guessing mid-gap is 26% off. Any that it didn't find in the gap (5) count as at its edge. That passed our mark. The tests of the method as it's run here weren't blind: the calculation, and our rules for which values count, were refined after results on those cases had been seen, though nothing was fitted to them. Formation energies were checked only for 8 interstitial 3d metals in Si, and were 0.43 eV (16%) from measured ones on average, and mostly too low.", "formation_energies": "They are VASP's, all lowered by 0.01 eV, which is our DFT code's difference from it on single points at a charge of 0, each with its own elements. That is because VASP's PAW files here are lighter."}, "values": {"host_band_gap_in_HSE06_eV": 1.09, "stable_charges": [1, 0], "transition_levels": [{"charges": "+1/0", "above_valence_band_eV": 0.08, "below_conduction_band_eV": 1.01}], "formation_energy_with_fermi_level_at_valence_band_top_eV": {"+2": 2.77, "+1": 2.53, "0": 2.61, "-1": 3.96, "-2": 5.33}, "formation_energy_with_fermi_level_in_mid_gap_eV": 2.61, "growth_for_these_energies": {"favours_the_defect": "most", "chemical_potentials_from_elements_at_0_K_eV": {"Nb": -0.81, "Ga": -0.3}, "in_equilibrium_with": ["solid GaSb from the Materials Project", "solid AlSb from the Materials Project", "solid NbSb₂ from the Materials Project", "solid NbAl₃ from the Materials Project"]}, "unpaired_electrons": {"+1": 1, "0": 2}}, "bader_charges": {"method": "Bader's partition of r²SCAN+rVV10's density in our DFT code, on VASP's structures and spins, in units of e. They are usually much smaller than formal charges.", "by_the_cell's_charge": {"+1": {"guest": 1.07, "atom_that_it_replaces": 0.4, "nearest_neighbours": [{"element": "Sb", "count": 4, "mean_charge": -1.19, "in_the_perfect_crystal": -1.12}]}, "0": {"guest": 0.98, "atom_that_it_replaces": 0.4, "nearest_neighbours": [{"element": "Sb", "count": 4, "mean_charge": -1.27, "in_the_perfect_crystal": -1.12}]}}}, "second_code": {"method": "Our DFT code repeated the stable states in r²SCAN+rVV10 as single points on VASP's structures and spins, with its own PAW files and its own energies of the elements. It then searched each for a lower electronic state, with the spin free and the atoms held. The structures, the band edges, any change in a larger supercell and any hydrogen-like estimate are taken from the first calculation, so those aren't checked.", "levels_above_valence_band": {"(+1/0)": {"VASP_eV": 0.08, "dft_eV": 0.08, "difference_as_percent_of_the_gap": 0.3}}, "formation_energy_from_the_elements_in_mid_gap": {"VASP_eV": 2.12, "dft_eV": 2.1, "difference_as_percent": -0.6}, "search_by_charge": {"+1": "It found no state more than 0.05 eV lower.", "0": "It found no state more than 0.05 eV lower."}}}, "HSE06": {"method": {"name": "HSE06 supercell at one k-point, with the atoms relaxed from where r²SCAN+rVV10 left them after a search in PBEsol, and corrected for its size, with r²SCAN+rVV10's changes of energy in a larger supercell of 96 atoms at four k-points", "program": "Our DFT code, after the semilocal runs in VASP 6.6.1, with our own scripts for the search, the relaxations and the size correction", "known_error": "As it's run here, against 33 measured levels of 4d and 5d metals on a site (21 in Si or Ge), this method was 0.12 eV off on average, or 10% of the gap (32% at worst), and mostly too high, where guessing mid-gap is 26% off. Any that it didn't find in the gap (6) count as at its edge. That passed our mark. The tests of the method as it's run here weren't blind: the calculation, and our rules for which values count, were refined after results on those cases had been seen, though nothing was fitted to them."}, "values": {"host_band_gap_eV": 1.09, "stable_charges": [0], "transition_levels": []}}, "DD-RSH-CAM": {"method": {"name": "DD-RSH-CAM supercell at one k-point, with the atoms relaxed from where r²SCAN+rVV10 left them after a search in PBEsol, and corrected for its size, with r²SCAN+rVV10's changes of energy in a larger supercell of 96 atoms at four k-points", "program": "Our DFT code, after the semilocal runs in VASP 6.6.1, with our own scripts for the search, the relaxations and the size correction", "known_error": "As it's run here, against 31 measured levels of 4d and 5d metals on a site (21 in Si or Ge), this method was 0.17 eV off on average, or 13% of the gap (32% at worst), and mostly too high, where guessing mid-gap is 25% off. Any that it didn't find in the gap (6) count as at its edge. That passed our mark. It gave no value for 2 more. The tests of the method as it's run here weren't blind: the calculation, and our rules for which values count, were refined after results on those cases had been seen, though nothing was fitted to them."}, "values": {"host_band_gap_eV": 1.16, "stable_charges": [0], "transition_levels": []}}}, "agreement": "The functionals r²SCAN+rVV10, HSE06 and DD-RSH-CAM disagree on whether this defect can turn positive (a donor level): in r²SCAN+rVV10 it is stable at a charge of +1 and 0; in HSE06 and DD-RSH-CAM at 0. A level counts here however deep it is, and needn't dope the crystal. No level has a value in two of them. These results aren't independent: the hybrids start from r²SCAN+rVV10's structures and spins, or from each other's, and try no other charge, and r²SCAN+rVV10 takes HSE06's band edges.", "formation_energy_from_the_elements_in_mid_gap": {"about": "The guest comes from its element at 0 K, and any atom that it replaces returns to its own, so no compound limits their chemical potentials. The Fermi level is in the middle of HSE06's gap, and each method has its own lowest charge there. The elements have r²SCAN's structures and magnetic orders in each method, but for weak moments and moves worth under 0.05 eV, and any change that r²SCAN found in a larger supercell is added in each. Unless it's noted otherwise, the r²SCAN and rev-vdW-DF2 values are VASP's, shifted by our DFT code's difference from it on single points in r²SCAN. The HSE06 value comes from the same code and supercells as its levels, with no dispersion forces. The rev-vdW-DF2 value comes from single points in VASP on r²SCAN's structures and spins, at each charge within 0.5 eV of the lowest in r²SCAN. HSE06's and rev-vdW-DF2's formation energies haven't been checked against measurements. HSE06's value rests on elemental Nb, and a hybrid is poorly suited to a metal with partly filled d bands.", "r²SCAN+rVV10": {"program": "VASP, shifted towards our DFT code", "charge": 0, "energy_eV": 2.1}, "HSE06": {"program": "our DFT code", "charge": 0, "energy_eV": 2.12, "by_charge_with_fermi_level_at_valence_band_top_eV": {"0": 2.12}}, "rev-vdW-DF2": {"program": "VASP, shifted towards our DFT code", "charge": 0, "energy_eV": 2.5}, "agreement": {"on_the_sign": "they agree", "spread_eV": 0.4, "spread_as_percent_of_the_mean_size": 18}}, "explaining_quantities": {"about": "These are for the first supercell, and the charges that came out stable, except those whose energy is only an estimate. Each functional relaxes from the last one's structure, and stops once it's predicted to gain under 8 meV more (16 in r²SCAN, after its first step), so distances may be a few hundredths of an Å off its own minimum, or still the last one's. One k-point can split bonds that should be equal, by as much as 6% for a soft centre in a narrow gap, and so a splitting of that size doesn't show a real distortion. A guest's move off its site may be false too. Orbitals are Kohn–Sham ones at the supercell's one k-point, which misses the band edges, and count from that functional's own valence-band top with no correction for the cell's charge, so they aren't transition levels. The nearest atoms needn't all be bonded.", "host_band_edges_on_r²SCAN+rVV10's_structure_with_the_mean_potentials_aligned": {"r²SCAN+rVV10": {"valence_band_top_eV": 0.0, "conduction_band_bottom_eV": 0.73}, "HSE06": {"valence_band_top_eV": -0.23, "conduction_band_bottom_eV": 0.86}}, "host_static_permittivity_in_r²SCAN_principal_values": [13.6, 13.6, 13.6], "r²SCAN+rVV10": {"moments_and_shares": "within VASP's atomic spheres", "nearest_atoms_of_the_replaced_atom_Å": {"Sb": [2.65, 2.65, 2.65, 2.65]}, "by_charge": {"+1": {"nearest_atoms_Å": {"Sb": [2.72, 2.72, 2.73, 2.73]}, "guest_off_its_site_Å": 0.06, "largest_move_of_a_host_atom_Å": 0.14, "the_cell's_moment_μB": 1, "moment_on_the_guest_μB": 0.81, "highest_filled_orbital": {"eV": -0.33, "percent_on_the_guest": 6}, "lowest_empty_orbital": {"eV": 0.11, "percent_on_the_guest": 75}}, "0": {"nearest_atoms_Å": {"Sb": [2.75, 2.75, 2.75, 2.75]}, "guest_off_its_site_Å": 0.04, "largest_move_of_a_host_atom_Å": 0.13, "the_cell's_moment_μB": 2, "moment_on_the_guest_μB": 1.4, "highest_filled_orbital": {"eV": -0.09, "percent_on_the_guest": 68}, "lowest_empty_orbital": {"eV": 1.11, "percent_on_the_guest": 47}}}}, "HSE06": {"moments_and_shares": "Hirshfeld's and Voronoi's, in our DFT code", "nearest_atoms_of_the_replaced_atom_Å": {"Sb": [2.65, 2.65, 2.66, 2.66]}, "by_charge": {"0": {"nearest_atoms_Å": {"Sb": [2.73, 2.73, 2.73, 2.74]}, "guest_off_its_site_Å": 0.03, "largest_move_of_a_host_atom_Å": 0.1, "the_cell's_moment_μB": 2, "moment_on_the_guest_μB": 1.68, "highest_filled_orbital": {"eV": -0.26, "percent_on_the_guest": 27}, "lowest_empty_orbital": {"eV": 1.45, "percent_on_the_guest": 32}}}}, "DD-RSH-CAM": {"moments_and_shares": "Hirshfeld's and Voronoi's, in our DFT code", "nearest_atoms_of_the_replaced_atom_Å": {"Sb": [2.66, 2.66, 2.66, 2.66]}, "by_charge": {"0": {"nearest_atoms_Å": {"Sb": [2.72, 2.73, 2.73, 2.73]}, "guest_off_its_site_Å": 0.04, "largest_move_of_a_host_atom_Å": 0.09, "the_cell's_moment_μB": 2, "moment_on_the_guest_μB": 1.69, "highest_filled_orbital": {"eV": -0.29, "percent_on_the_guest": 13}, "lowest_empty_orbital": {"eV": 1.48, "percent_on_the_guest": 31}}}}}, "structure": {"host": {"relaxed_in": "r²SCAN+rVV10", "relaxed_by": "our DFT code", "cell": {"a": 4.338, "c": 6.129}, "sites": [["Ga", "1a", 0, 0, 0], ["Al", "1c", 0.5, 0.5, 0.5], ["Sb", "2g", 0, 0.5, 0.2487]], "starting_structure": "an ordered model of a disordered alloy, made by putting other elements into a structure from the Materials Project or the Crystallography Open Database and relaxing it with the learned potential PET-OMat"}, "defect_in_r²SCAN+rVV10": {"supercell_vectors_Å": [[-4.338, -8.677, -6.129], [4.338, -8.677, 6.129], [-8.677, 4.338, 6.129]], "the_16_nearest_atoms_from_the_guest_by_charge_Å": {"+1": [["Sb", 0.02, -2.29, 1.48], ["Sb", 0.03, 2.28, 1.49], ["Sb", 2.23, -0.02, -1.57], ["Sb", -2.23, -0.03, -1.58], ["Al", -2.17, 2.15, 3.03], ["Al", -2.18, -2.2, 3.03], ["Al", 2.23, 2.16, 3.03], ["Al", 2.21, -2.18, 3.02], ["Al", -2.15, 2.17, -3.14], ["Ga", -4.39, -0.02, -0.02], ["Al", 2.19, 2.17, -3.14], ["Ga", 0.02, 4.4, -0.11], ["Ga", 4.4, -0.03, -0.03], ["Al", -2.14, -2.21, -3.15], ["Al", 2.19, -2.21, -3.14], ["Ga", 0.04, -4.42, -0.1]], "0": [["Sb", 0.01, 2.27, 1.55], ["Sb", 0.0, -2.27, 1.55], ["Sb", -2.24, -0.01, -1.6], ["Sb", 2.24, -0.01, -1.61], ["Al", -2.18, 2.18, 3.05], ["Al", 2.19, -2.19, 3.05], ["Al", 2.2, 2.19, 3.05], ["Al", -2.18, -2.2, 3.06], ["Ga", 0.0, 4.36, -0.06], ["Ga", 4.37, -0.01, -0.02], ["Ga", -4.37, -0.01, -0.03], ["Ga", 0.02, -4.37, -0.05], ["Al", -2.18, 2.17, -3.13], ["Al", 2.19, 2.17, -3.13], ["Al", 2.18, -2.19, -3.12], ["Al", -2.18, -2.19, -3.13]]}}}, "notes": {"on all the methods": ["Charges from +2 to −4 were calculated, in a supercell of 48 atoms whose images lie 11.5 Å apart. There, at one mean-value k-point, away from Γ, VASP relaxed 68 defect structures with PBEsol, and then, with r²SCAN+rVV10, the best at each charge that the defect held. A relaxation stops, often at its first step in the second functional, once it is predicted to gain under 4 meV more in the first or 8 meV in the second (16 after its first step), and that gain is counted. One that runs out of steps may have up to 50 meV left. The size correction (after Kumagai and Oba) uses a static permittivity of 13.6. Of the structures in PBEsol, 24 began from random distortions, at charges of +2, +1, 0 and −1. Where PBEsol left other forms near the best there, the lowest few were relaxed in r²SCAN+rVV10 too. Last, six in PBEsol began from the best structure of a nearby charge. That stage found no clearly lower state that is counted.", "Only the nearest neighbours are listed, so longer bonds may be left out.", "Every value leaves out spin–orbit coupling, which in r²SCAN+rVV10 narrows the host's gap by 0.21 eV (28%).", "The host was relaxed with its symmetry kept. On a coarser k-mesh that both codes took, VASP's gap with the supercell's PAW files differs from our DFT code's in HSE06 by +0.032 eV (+2.9%), and in DD-RSH-CAM by +0.132 eV (+11.2%). The conduction-band bottom is set by our DFT code's gap, so depths below it from VASP's cells would change by as much against VASP's own.", "DD-RSH-CAM's share of exact exchange comes from the electronic permittivity in r²SCAN, and wasn't made self-consistent. Fitted to the screening in the random-phase approximation on r²SCAN's bands, its inverse range is 1.15 Å⁻¹.", "The search can still miss a lower structure. In 91 settled defects of a random sample, twelve further random starting structures at each charge that they held lowered the least energy at some Fermi level by over 0.1 eV in 11, in r²SCAN's first supercell. The median of those falls was 0.4 eV (17% of the gap), and the largest 1.9 eV. Counting unstable charges too, 27 of 424 states fell by over 0.1 eV. This record's values include no such further random structures.", "To scale any error here, 0.1 eV is 9.1% of this crystal's gap in HSE06. The tests and other runs of ours that the methods' notes cite mostly used earlier builds of the programs."], "on r²SCAN+rVV10": ["Aligned by the mean electrostatic potential, HSE06's valence-band top lies 0.23 eV below r²SCAN+rVV10's, and its conduction-band bottom 0.13 eV above r²SCAN+rVV10's, whose gap is 0.73 eV with the supercell's settings. Unless it is said below, a deep level stays put while those edges move, so its depth changes by that edge's shift.", "With r²SCAN+rVV10, VASP also relaxed the states that are stable or nearly so in a larger supercell, of 96 atoms whose images lie 15.0 Å apart, and corrected them likewise. That changed their energies by +0.08 eV at +2, +0.13 eV at +1 and +0.10 eV at 0. In that cell they and the perfect crystal were last relaxed with four k-points in place of one, which by itself changed their energies by up to 0.13 eV. One more state was run in that cell, but at a charge of −1, a carrier that was held in the first cell didn't stay localised there by our test, which can be too strict, so its energy is less sure. The results include those changes, while the structures are the first cell's. Any other charge takes the change of the nearest one that was repeated. Counting from the valence-band top, the first cell alone gave (+1/0) at 0.10 eV. A still larger cell might move the formation energy by up to as much again, either way.", "No negative state was found to be stable in the gap (though the crossing (0/−1) lies only 0.26 eV inside the conduction band).", "At a charge of +1, with one unpaired electron and 80% of the atoms' spin on one Nb, it has 4 Sb at 2.73 Å, where Ga had 4 Sb at 2.65 Å. At a charge of 0, with two unpaired electrons and 84% of the atoms' spin on one Nb, it has 4 Sb at 2.75 Å, where Ga had 4 Sb at 2.65 Å.", "These energies put the crystal 4 meV per atom above its competing phases of other formulas, which is within the functional's error, so it is taken as level with them, which narrows the chemical potentials' range or fixes them.", "Where Nb has a partly filled d or f shell, its levels are less sure, since r²SCAN misplaces such a shell.", "With the Fermi level at the valence-band top, the formation energy is 7.02 eV at a charge of −3 and 8.70 eV at −4. By these runs those charges are never stable, and in a larger cell the defect may not keep them.", "At a charge of +2, where it isn't stable, the last carriers may be the band's own, which only so small a cell holds near the defect. The level (+1/0) lies inside r²SCAN's own valence band, and would leave the gap if it moved with that edge to HSE06's. The level (+1/0) lies so near the valence-band top that the charge +1 may not be stable.", "The chemical potentials rest on energies at 0 K in r²SCAN+rVV10, by our DFT code, of the elements, the host and any competing phases, each relaxed within its symmetry and searched for lower magnetic states in small cells. Those phases were picked from lists of known and predicted crystals by earlier calculations and learned potentials' estimates, so one may have been missed. Unmeasured cells that seem to be only the host with a little of the guest weren't counted."], "on HSE06": ["Our DFT code then relaxed the perfect cell and eight of the defect's structures in HSE06, on the same lattice but without dispersion forces. The perfect cell's atoms moved by up to 0.01 Å, which gained 0.00 eV, and the defect's structures were given the same moves beforehand. The valence-band top and the gap of 1.09 eV are HSE06's by our DFT code for the crystal's own cell, whose atoms were relaxed likewise, but on a k-mesh and with its symmetry kept. That hardly changed the gap.", "At each structure's end our DFT code searched for a lower electronic state, with the net spin free. The atoms were held in that search, so it can miss a state that is lower only once they have moved. For the states that count it found none more than 0.03 eV lower.", "With r²SCAN+rVV10, VASP also relaxed the states that are stable or nearly so in a larger supercell, of 96 atoms whose images lie 15.0 Å apart, and corrected them likewise. That changed their energies by +0.08 eV at +2, +0.13 eV at +1 and +0.10 eV at 0. In that cell they and the perfect crystal were last relaxed with four k-points in place of one, which by itself changed their energies by up to 0.13 eV. One more state was run in that cell, but at a charge of −1, a carrier that was held in the first cell didn't stay localised there by our test, which can be too strict, so its energy is less sure. HSE06 wasn't run in that cell, and its energies at those charges are given the same changes. Any other charge takes the change of the nearest one that was repeated.", "The defect is neutral at every Fermi level, with no level found in the gap. No positive state was found to be stable in the gap (though the crossing (+1/0) lies only 0.06 eV inside the valence band). No negative state was found to be stable in the gap (though the crossing (0/−1) lies only 0.20 eV inside the conduction band).", "Counting from the valence-band top, the study from r²SCAN+rVV10's energies, in the same gap, has (+1/0) at 0.08 eV.", "At a charge of 0, with two unpaired electrons and 84% of the atoms' spin on one Nb, it has 4 Sb at 2.73 Å, where Ga had 4 Sb at 2.65 Å.", "The defect's own relaxation in HSE06 gained 0.01 eV at +2, 0.01 eV at +1, 0.01 eV at 0, 0.01 eV at −1, 0.02 eV at −2, 0.02 eV at −3 and 0.02 eV at −4.", "Where Nb has a partly filled d or f shell, its levels are less sure, since its starting structures and spins come from semilocal functionals, and a hybrid too can misplace such a shell."], "on DD-RSH-CAM": ["Our DFT code then relaxed the perfect cell and eight of the defect's structures in DD-RSH-CAM, on the same lattice but without dispersion forces. The perfect cell's atoms moved by up to 0.02 Å, which gained 0.02 eV, and the defect's structures were given the same moves beforehand. The valence-band top and the gap of 1.16 eV are DD-RSH-CAM's by our DFT code for the crystal's own cell, whose atoms were relaxed likewise, but on a k-mesh and with its symmetry kept. That narrowed the gap by 0.01 eV. DD-RSH-CAM's share of exact exchange falls from 100% at short range to 8% at long range, which is the inverse of the crystal's electronic permittivity, and is half way between at 0.4 Å.", "At each structure's end our DFT code searched for a lower electronic state, with the net spin free. The atoms were held in that search, so it can miss a state that is lower only once they have moved. For the states that count it found none more than 0.03 eV lower.", "With r²SCAN+rVV10, VASP also relaxed the states that are stable or nearly so in a larger supercell, of 96 atoms whose images lie 15.0 Å apart, and corrected them likewise. That changed their energies by +0.08 eV at +2, +0.13 eV at +1 and +0.10 eV at 0. In that cell they and the perfect crystal were last relaxed with four k-points in place of one, which by itself changed their energies by up to 0.13 eV. One more state was run in that cell, but at a charge of −1, a carrier that was held in the first cell didn't stay localised there by our test, which can be too strict, so its energy is less sure. DD-RSH-CAM wasn't run in that cell, and its energies at those charges are given the same changes. Any other charge takes the change of the nearest one that was repeated.", "The defect is neutral at every Fermi level, with no level found in the gap. No positive state was found to be stable in the gap (though the crossing (+1/0) lies only 0.09 eV inside the valence band). No negative state was found to be stable in the gap (though the crossing (0/−1) lies only 0.13 eV inside the conduction band).", "Counting from the valence-band top, the study from r²SCAN+rVV10's energies, in HSE06's gap of 1.1 eV, has (+1/0) at 0.08 eV. That puts (+1/0) 1.01 eV below HSE06's conduction-band bottom.", "At a charge of 0, with two unpaired electrons and 84% of the atoms' spin on one Nb, it has 4 Sb at 2.72 Å, where Ga had 4 Sb at 2.66 Å.", "The defect's own relaxation in DD-RSH-CAM gained 0.02 eV at +2, 0.02 eV at +1, 0.01 eV at 0, 0.02 eV at −1, 0.03 eV at −2, 0.02 eV at −3 and 0.04 eV at −4.", "Where Nb has a partly filled d or f shell, its levels are less sure, since its starting structures and spins come from semilocal functionals, and a hybrid too can misplace such a shell."]}, "run_times": ["HSE06 single point, with a search for lower states, in our DFT code (48 atoms): 128 s on 8 vCPUs (AMD EPYC).", "HSE06 relaxation, with a search for lower states, in our DFT code, 9 runs (48 atoms): 73 to 1,330 s each on 8 vCPUs (AMD EPYC, Intel Xeon).", "HSE06 band edges of the host in our DFT code (4 atoms): 7 s on 16 vCPUs (AMD EPYC).", "HSE06 relaxation of the host's own cell in our DFT code (4 atoms): 20 s on 8 vCPUs (Intel Xeon).", "HSE06 band edges of the host in our DFT code (4 atoms): 28 s on 8 vCPUs (Intel Xeon).", "DD-RSH-CAM single point, with a search for lower states, in our DFT code (48 atoms): 149 s on 8 vCPUs (AMD EPYC).", "DD-RSH-CAM relaxation, with a search for lower states, in our DFT code, 9 runs (48 atoms): 109 to 1,716 s each on 8 vCPUs (AMD EPYC, Intel Xeon).", "DD-RSH-CAM band edges of the host in our DFT code (4 atoms): 7 s on 16 vCPUs (AMD EPYC).", "DD-RSH-CAM relaxation of the host's own cell in our DFT code (4 atoms): 11 s on 8 vCPUs (AMD EPYC).", "DD-RSH-CAM band edges of the host in our DFT code (4 atoms): 43 s on 8 vCPUs (Intel Xeon).", "HSE06 single point of a reference in our DFT code, 2 runs (1 to 4 atoms): 20 to 23 s each on 8 vCPUs (AMD EPYC).", "r²SCAN+rVV10 single point, with a search for lower states, in our DFT code, 3 runs (48 atoms): 51 to 104 s each on 8 vCPUs (AMD EPYC, Intel Xeon).", "r²SCAN+rVV10 single point of a reference in our DFT code, 2 runs (1 to 4 atoms): 4 to 6 s each on 8 vCPUs (AMD EPYC)."]}